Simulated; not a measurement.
{"formula": "SiC", "space_group": "R3m", "property": "large polarons", "method": {"name": "r²SCAN, by Fröhlich's model and Feynman's solution of it, from the band masses, the Born charges and the vibrations at Γ", "program": "our DFT code", "known_error": "In our tests on six simple semiconductors and halides, the electrons' coupling lay within 20% of the value that follows from measurements in five (listed by Devreese, arXiv:cond-mat/0004497) and was half of it in CuCl (whose measured phonon we took from memory), and holes, edges of d or f bands and compounds of Pb, Bi or Po weren't tested."}, "notes": ["Masses are in electron masses, at the polar phonons' energy from each band edge, and α is the Fröhlich coupling. The model leaves out short-range forces, which can trap a carrier whatever its α.", "Here k is in the reciprocal vectors of the cell that is given.", "The remaining notes are on the crystal's structure and ground state.", "The gap in r²SCAN is typically 20 to 30% too narrow, by our tests."], "caution": "The crystal's structure or ground state is in some doubt; see the notes after the results.", "structure": {"cell": {"a": 3.078, "c": 37.774}, "sites": [["Si", "3a", 0, 0, 0], ["Si", "3a", 0, 0, 0.1334], ["Si", "3a", 0, 0, 0.2668], ["Si", "3a", 0, 0, 0.5334], ["Si", "3a", 0, 0, 0.7334], ["C", "3a", 0, 0, 0.05], ["C", "3a", 0, 0, 0.1834], ["C", "3a", 0, 0, 0.3167], ["C", "3a", 0, 0, 0.5835], ["C", "3a", 0, 0, 0.7835]], "relaxed_in": "r²SCAN", "starting_structure": "a calculated one from the Materials Project"}, "values": {"electron_frohlich_coupling": 0.334, "electron_polaron_binding_meV": 41, "electron_polaron_mass_m_e": 0.39, "hole_frohlich_coupling": 0.59, "hole_polaron_binding_meV": 72, "hole_polaron_mass_m_e": 1.3, "mean_longitudinal_polar_phonon_meV": 121}, "ground_state": {"method": "r²SCAN", "program": "our DFT code", "energy_above_hull_meV_per_atom": 0, "magnetic_order": "none"}, "notes_on_the_results": {"notes": ["ε∞ is 6.61 and ε₀ is 9.94, and 1/ε∞ − 1/ε₀, as a mean over directions, is 0.0506. The longitudinal polar modes that screen most lie at about 121 meV.", "Electrons, at the zone-boundary point k = (0, 0.5, 1): the conductivity mass is 0.36, and α uses ⟨√m⟩² = 0.39. Summed over the polar modes, α is 0.33, and with a mean phonon of 121 meV the length √(ħ/2mω) is 9.0 Å. The polaron is bound by 40.5 meV, and its mass is 0.39. By direction and band, the masses run from about 0.23 to 0.72 or more, so one mass stands for them only roughly.", "Holes, at Γ: the conductivity mass is 1.2, and α uses ⟨√m⟩² = 1.2, over 2 bands. Summed over the polar modes, α is 0.59, and with a mean phonon of 121 meV the length √(ħ/2mω) is 5.1 Å. That is only a few atomic spacings, so the model's values are rough. The polaron is bound by 71.9 meV, and its mass is 1.3. By direction and band, the masses run from about 0.67 to 2.5 or more, so one mass stands for them only roughly.", "The remaining notes are on the crystal's structure and ground state.", "Another structure of this formula is level with the crystal within the error of its estimate. The estimate rests on a stored DFT result in VASP's r²SCAN, shifted by a fit to the scale of our DFT code's r²SCAN. Only the shift depends on a structure that a learned potential relaxed."]}, "run_times": {"this_property": ["Our DFT code, r²SCAN DFPT Γ-point phonons, permittivity and Born charges with their ground state (10 atoms, 121 k-points, 576-point k-mesh for the field's response in a reduced basis): 94 s on 16 vCPUs (AMD EPYC).", "Our DFT code, r²SCAN single point with band energies, 2 runs (10 atoms, 121 k-points): 17 s (bands at 56 k-points) and 20 s (bands at 98 k-points) on 4 vCPUs (AMD EPYC).", "Together these used 28 vCPU-minutes."]}}